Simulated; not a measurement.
{"series": "Co on W's site in different crystals", "what_changes": "the host, in order of its band gap", "about": "These values are gathered from the members' own records, and the series may have further members that aren't given here. A pair of members is compared in the methods that have both. The methods disagree on it if two put it in opposite orders, each by more than any stated margin, and it's otherwise too close to tell if one is within that margin. Signs are counted likewise. A percentage is null where the mean size is within the margin. Agreement between methods doesn't show that they're right.", "quantities": [{"quantity": "the donor level, at which it stops being positive, in eV below the conduction-band bottom", "methods_and_checks": ["Each member is one guest atom in a supercell at one k-point, corrected for the cell's size, and usually by a larger cell in r²SCAN, which in narrow gaps has four. With VASP its structures were searched for in PBEsol and relaxed in r²SCAN, with rVV10 where that is named. The hybrids HSE06 and DD-RSH-CAM, in our DFT code, start mainly from those and from each other's, and r²SCAN's levels are set against HSE06's band edges, so the three aren't independent. Spin–orbit coupling is left out. Where an element has several sites, members may be on different ones. A value that isn't settled is left out, and the members' own records have further doubts. On 104 measured levels r²SCAN was 14% of the gap off on average, which passed our mark. It missed on 3d metals on a site and in Ge. On 105 measured levels HSE06 was 13% of the gap off on average, which passed our mark. It missed on 3d metals on a site, on interstitials and in Ge. On 98 measured levels DD-RSH-CAM was 16% of the gap off on average, which passed our mark. It missed on 3d metals on a site, on interstitials, in Ge, on single acceptors, on interstitial hydrogen and on 3d metals. The tests of the method as it's run here weren't blind: the calculation, and our rules for which values count, were refined after results on those cases had been seen, though nothing was fitted to them. In earlier blind tests against measurement, all three passed our mark on hydrogen and missed it on single donors, and r²SCAN passed it on 3d metals and missed it on single acceptors. A level in the gap is never negative, so the tally of signs says nothing here."], "members": [{"member": "WSe2 (P6_3/mmc)", "note": "None was found in HSE06 and DD-RSH-CAM.", "r²SCAN+rVV10": 1.34}, {"member": "WS2 (P6_3/mmc)", "note": "None was found in HSE06 and DD-RSH-CAM. It was also given starting structures that our other runs suggested, which other members may have lacked.", "r²SCAN+rVV10": 1.47}, {"member": "WO3 (P2_1/c)", "note": "It isn't settled in HSE06 and DD-RSH-CAM. It was also given starting structures that our other runs suggested, which other members may have lacked.", "r²SCAN": 1.9}]}, {"quantity": "the acceptor level, at which it turns negative, in eV above the valence-band top", "methods_and_checks": ["Each member is one guest atom in a supercell at one k-point, corrected for the cell's size, and usually by a larger cell in r²SCAN, which in narrow gaps has four. With VASP its structures were searched for in PBEsol and relaxed in r²SCAN, with rVV10 where that is named. The hybrids HSE06 and DD-RSH-CAM, in our DFT code, start mainly from those and from each other's, and r²SCAN's levels are set against HSE06's band edges, so the three aren't independent. Spin–orbit coupling is left out. Where an element has several sites, members may be on different ones. A value that isn't settled is left out, and the members' own records have further doubts. On 104 measured levels r²SCAN was 14% of the gap off on average, which passed our mark. It missed on 3d metals on a site and in Ge. On 105 measured levels HSE06 was 13% of the gap off on average, which passed our mark. It missed on 3d metals on a site, on interstitials and in Ge. On 98 measured levels DD-RSH-CAM was 16% of the gap off on average, which passed our mark. It missed on 3d metals on a site, on interstitials, in Ge, on single acceptors, on interstitial hydrogen and on 3d metals. The tests of the method as it's run here weren't blind: the calculation, and our rules for which values count, were refined after results on those cases had been seen, though nothing was fitted to them. In earlier blind tests against measurement, all three passed our mark on hydrogen and missed it on single donors, and r²SCAN passed it on 3d metals and missed it on single acceptors. A level in the gap is never negative, so the tally of signs says nothing here."], "members": [{"member": "WSe2 (P6_3/mmc)", "r²SCAN+rVV10": 0.76, "HSE06": 0.68, "DD-RSH-CAM": 0.53}, {"member": "WS2 (P6_3/mmc)", "note": "It was also given starting structures that our other runs suggested, which other members may have lacked.", "r²SCAN+rVV10": 0.42, "HSE06": 0.26, "DD-RSH-CAM": 0.23}, {"member": "WO3 (P2_1/c)", "note": "It is (0/−2) in r²SCAN. It isn't settled in HSE06 and DD-RSH-CAM. It was also given starting structures that our other runs suggested, which other members may have lacked.", "r²SCAN": 1.55}], "agreement": {"margin": 0.05, "all methods": {"on_each_member's_sign": {"agree": 2, "disagree": 0}, "on_each_pair's_order": {"agree": 1, "disagree": 0}}, "HSE06 against r²SCAN+rVV10": {"on_each_member's_sign": {"agree": 2, "disagree": 0}, "on_each_pair's_order": {"agree": 1, "disagree": 0}, "mean_difference": -0.12, "mean_absolute_difference_as_percent_of_the_mean_size": 20.3, "mean_absolute_difference_in_changes_between_members_as_percent_of_their_mean_size": 23.5}, "DD-RSH-CAM against r²SCAN+rVV10": {"on_each_member's_sign": {"agree": 2, "disagree": 0}, "on_each_pair's_order": {"agree": 1, "disagree": 0}, "mean_difference": -0.21, "mean_absolute_difference_as_percent_of_the_mean_size": 35.6, "mean_absolute_difference_in_changes_between_members_as_percent_of_their_mean_size": 11.8}}}, {"quantity": "formation energy from the elements at 0 K, with the Fermi level in mid-gap, in eV", "methods_and_checks": ["The guest comes from its element at 0 K, and any atom that it replaces returns to its own, so no compound limits their chemical potentials. The Fermi level is in the middle of HSE06's gap, and each method has its own lowest charge there. The elements have r²SCAN's structures and magnetic orders in each method, but for weak moments and moves worth under 0.05 eV, and any change that r²SCAN found in a larger supercell is added in each. Unless it's noted otherwise, the r²SCAN and rev-vdW-DF2 values are VASP's, shifted by our DFT code's difference from it on single points in r²SCAN. The HSE06 value comes from the same code and supercells as its levels, with no dispersion forces. The rev-vdW-DF2 value comes from single points in VASP on r²SCAN's structures and spins, at each charge within 0.5 eV of the lowest in r²SCAN. HSE06's and rev-vdW-DF2's formation energies haven't been checked against measurements."], "members": [{"member": "WSe2 (P6_3/mmc)", "note": "The charge in mid-gap is 0 in r²SCAN+rVV10, −2 in HSE06, 0 in rev-vdW-DF2. HSE06's value rests on elemental Co and W, and a hybrid is poorly suited to a magnetic metal.", "r²SCAN+rVV10": 3.14, "HSE06": 3.11, "rev-vdW-DF2": 2.95}, {"member": "WS2 (P6_3/mmc)", "note": "HSE06's value rests on elemental Co and W, and a hybrid is poorly suited to a magnetic metal. It was also given starting structures that our other runs suggested, which other members may have lacked.", "r²SCAN+rVV10": 3.61, "HSE06": 3.48, "rev-vdW-DF2": 3.71}, {"member": "WO3 (P2_1/c)", "note": "The charge in mid-gap is −2 in r²SCAN, −1 in rev-vdW-DF2. The shift of VASP's values is 0.35 eV upwards. It was also given starting structures that our other runs suggested, which other members may have lacked.", "r²SCAN": 8.77, "rev-vdW-DF2": 8.49}], "agreement": {"margin": 0.1, "all methods": {"on_each_member's_sign": {"agree": 3, "disagree": 0}, "on_each_pair's_order": {"agree": 1, "disagree": 0}}, "r²SCAN+rVV10 against rev-vdW-DF2": {"on_each_member's_sign": {"agree": 2, "disagree": 0}, "on_each_pair's_order": {"agree": 1, "disagree": 0}, "mean_difference": 0.045, "mean_absolute_difference_as_percent_of_the_mean_size": 4.4, "mean_absolute_difference_in_changes_between_members_as_percent_of_their_mean_size": 38.2}, "HSE06 against rev-vdW-DF2": {"on_each_member's_sign": {"agree": 2, "disagree": 0}, "on_each_pair's_order": {"agree": 1, "disagree": 0}, "mean_difference": -0.035, "mean_absolute_difference_as_percent_of_the_mean_size": 5.9, "mean_absolute_difference_in_changes_between_members_as_percent_of_their_mean_size": 51.3}}}]}